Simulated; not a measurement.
{"formula": "Ba2In2O5", "space_group": "C2/c", "property": "electric field gradients and quadrupole couplings", "method": {"name": "r²SCAN", "program": "dft", "known_error": "In our tests on 74 crystals, 83 quadrupole couplings of various elements lay typically 10% from the measured ones, and within 25% four times in five, though small ones can be far off."}, "notes": ["The gradients are for atoms at rest. Vzz is the tensor's principal value of largest size. A coupling is the size of eQVzz/h, for the isotope's tabulated quadrupole moment Q (Stone, IAEA, INDC(NDS)-0833, 2021). A site's number counts its element's sites in the structure's order.", "Spin–orbit coupling is left out, which can move the gradients at and beside In. In our tests it moved some heavy elements' by next to nothing, and Bi's in Bi₂Se₃ by over half.", "The remaining notes are on the crystal's structure and ground state.", "The gap of an oxide of Zn, Cd, In or tetravalent Sn in r²SCAN is often half the real one."], "caution": "The crystal's structure or ground state is in some doubt; see the notes after the results.", "structure": {"cell": {"a": 10.415, "b": 5.986, "c": 10.404, "beta": 113.13}, "sites": [["Ba", "4c", 0.25, 0.25, 0], ["Ba", "4e", 0, 0.2306, 0.25], ["In", "8f", 0.1385, 0.2297, 0.6383], ["O", "4a", 0, 0, 0], ["O", "4d", 0.25, 0.25, 0.5], ["O", "4e", 0, 0.7479, 0.25], ["O", "8f", 0.2011, 0.445, 0.2052]], "relaxed_in": "r²SCAN", "starting_structure": "a calculated one from the Materials Project"}, "values": {"sites": {"Ba1": {"Vzz_1e21_V_per_m2": -17.2, "asymmetry": 0.46, "isotope": "137Ba", "quadrupole_coupling_size_MHz": 98.2, "highest_NQR_line_MHz": 50.8}, "Ba2": {"Vzz_1e21_V_per_m2": -5.14, "asymmetry": 0.33, "isotope": "137Ba", "quadrupole_coupling_size_MHz": 29.3, "highest_NQR_line_MHz": 14.9}, "In": {"Vzz_1e21_V_per_m2": 9.17, "asymmetry": 0.63, "Vzz_axis": "towards a neighbouring O", "isotope": "115In", "quadrupole_coupling_size_MHz": 171, "highest_NQR_line_MHz": 27.6}, "O1": {"Vzz_1e21_V_per_m2": 10.0, "asymmetry": 0.39, "isotope": "17O", "quadrupole_coupling_size_MHz": 6.21, "highest_NQR_line_MHz": 1.81}, "O2": {"Vzz_1e21_V_per_m2": 8.74, "asymmetry": 0.38, "isotope": "17O", "quadrupole_coupling_size_MHz": 5.41, "highest_NQR_line_MHz": 1.58}, "O3": {"Vzz_1e21_V_per_m2": 8.72, "asymmetry": 0.03, "isotope": "17O", "quadrupole_coupling_size_MHz": 5.39, "highest_NQR_line_MHz": 1.62}, "O4": {"Vzz_1e21_V_per_m2": 8.28, "asymmetry": 0.58, "isotope": "17O", "quadrupole_coupling_size_MHz": 5.13, "highest_NQR_line_MHz": 1.45}}}, "ground_state": {"method": "r²SCAN", "program": "dft", "energy_above_hull_meV_per_atom": 34, "magnetic_order": "none"}, "notes_on_the_results": {"notes": ["By Löwdin's projections, In's p orbital along the axis of Vzz holds 0.40 electrons, and the two across it 0.43 each on average. These counts move charge from anions to cations, so they compare only between sites with like neighbours, and to about 0.03 electron. In our tests an imbalance of under 0.2 electron followed the gradient poorly.", "The remaining notes are on the crystal's structure and ground state.", "Another structure of this formula, one from the Materials Project in space group Ima2, lies 33 meV per atom below the crystal."]}, "run_times": {"this_property": ["r²SCAN single point with electric field gradients (18 atoms, 147 k-points): 7 s on 16 vCPUs (AMD EPYC).", "r²SCAN single point (18 atoms, 147 k-points): 11 s on 16 vCPUs (AMD EPYC).", "Together these used 4.8 vCPU-minutes."]}}